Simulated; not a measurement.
{"formula": "Cu2MgO4", "space_group": "I4_1/a", "property": "point defect", "of": {"defect": "Mg on Cu's site"}, "method": {"name": "r²SCAN supercell at one k-point, searched from several starting structures in PBEsol, relaxed in VASP, given its energies by single points in our DFT code, corrected for its size, and set against HSE06's band edges", "program": "VASP 6.6.1 for the supercells' structures, with our DFT code for their energies, our DFT code for the band edges and the permittivity, and pydefect 0.10.1 for the correction", "known_error": "This sort of defect wasn't checked systematically, but donors' levels deeper than 0.1 eV were 0.4 eV from measured ones on average, and anion vacancies' 0.6 eV; formation energies were 0.5 eV off for Schottky and Frenkel pairs, nearly all in halides, and a like calculation of neutral oxygen vacancies was 0.8 eV off. All those tests but the oxygen vacancies' had VASP's energies for the supercells, and not our DFT code's. The cells weren't relaxed again in our DFT code, which would usually change the energies only slightly."}, "notes": ["Charges from +1 to −1 were calculated, in a supercell of 84 atoms whose images lie 9.7 Å apart. There, at one mean-value k-point, away from Γ, VASP relaxed eight defect structures with PBEsol, and then, with r²SCAN, the best at each charge that the defect held. A relaxation stops, often at its first step in the second functional, once it is predicted to gain under 4 meV more in the first or 8 meV in the second, and that gain is counted. One that runs out of steps may have up to 50 meV left. The size correction (after Kumagai and Oba) uses a static permittivity of 11 to 24 by axis.", "This Mg has no valence electron left to give once the defect's charge is −1, so at +1 the further holes are on the host's atoms. Only the nearest neighbours are listed, so longer bonds may be left out.", "The remaining notes are on the crystal's structure and ground state.", "In our tests on oxides and fluorides of Cu or Ag that is beyond divalent, the gap in r²SCAN was typically 45 to 65% narrower than HSE06's, which may itself be too wide."], "caution": "Some of these results are doubtful; see the notes after them.", "structure": {"origin_choice": 2, "cell": {"a": 5.368, "c": 9.313}, "sites": [["Cu", "8c", 0, 0, 0], ["Mg", "4b", 0, 0.25, 0.625], ["O", "16f", 0.1569, 0.0468, 0.8272]], "relaxed_in": "r²SCAN", "starting_structure": "a calculated one from the Alexandria database"}, "values": {"host_band_gap_eV": 2.12, "stable_charges": [1, -1], "transition_levels": [{"charges": "+1/-1", "above_valence_band_eV": 1.14, "below_conduction_band_eV": 0.98}], "formation_energy_with_fermi_level_at_valence_band_top_eV": {"+1": 1.5, "-1": 3.77}, "formation_energy_with_fermi_level_in_mid_gap_eV": 2.56, "growth_for_these_energies": {"chemical_potentials_from_elements_at_0_K_eV": {"Mg": -5.95, "Cu": -1.56}, "in_equilibrium_with": ["the phases into which the crystal would decompose, in its place", "solid Cu₃O₄ (structure by analogy)", "solid MgO from the Materials Project"]}}, "ground_state": {"method": "r²SCAN", "program": "our DFT code", "energy_above_hull_meV_per_atom": 12, "magnetic_order": "none"}, "notes_on_the_results": {"notes": ["Aligned by the mean electrostatic potential, HSE06's valence-band top lies 0.93 eV below r²SCAN's, and its conduction-band bottom 0.33 eV above r²SCAN's, whose gap is 0.86 eV with the supercell's settings. Unless it is said below, a deep level stays put while those edges move, so its depth changes by that edge's shift.", "The formation energies and levels are from single points in our DFT code with r²SCAN, at the same k-point, on the structures that VASP relaxed: the perfect cell's and the defect's at charges of +1, 0 and −1. The elements' energies are our DFT code's too, as the chemical potentials are. The structures, the spins and the orbitals that decide which states count are VASP's. So are r²SCAN's own gap and band edges above.", "The level (+1/−1) takes more than one electron at once (negative U), and there the charge 0 lies 0.69 eV higher.", "At a charge of −1, it has 4 O at 1.94 to 1.97 Å, where Cu had 4 O at 1.83 Å. At a charge of +1, it has 5 O at 1.85 to 2.08 Å, where Cu had 4 O at 1.83 Å, and lies 0.5 Å off the site, and one O atom has moved 0.8 Å off its site, and two O have formed a bond of 1.55 Å.", "By these energies the crystal can't form from O₂ at 1000 K and 1 bar (−1.10 eV for O), so, of the growths that its competing phases allow, the one that needs the least of that gas is taken, whether or not it is the best. These energies put the crystal 10 meV per atom above its competing phases of other formulas, which is within the functional's error, so it is taken as level with them, which narrows the chemical potentials' range or fixes them.", "Not every starting structure settled in the search for a distortion that traps an electron at a charge of +1, so a lower state at a charge of 0 may have been missed.", "These further numbers aren't settled. At a charge of 0 the search for a trapped electron found one that is bound by 0.50 eV, but its level reached the gap's other edge, where this method can't follow it. The distortion that traps the electron costs 0.48 eV, so that its light would peak at 1.14 eV.", "These numbers aren't settled, and are only for information. With the Fermi level at the valence-band top, the formation energy came out at 3.33 eV at a charge of 0."]}, "run_times": {"this_property": ["Our DFT code, r²SCAN single point (14 atoms, 75 k-points): 3 s on 4 vCPUs (AMD EPYC).", "Our DFT code, HSE06 single point with band energies (14 atoms, 5×5×5 k-mesh, bands at 1 k-point): 47 s on 16 vCPUs (Intel Xeon).", "Our DFT code, r²SCAN single point with band energies (14 atoms, 128 k-points, bands at 4 k-points): 4 s on 4 vCPUs (AMD EPYC).", "Our DFT code, r²SCAN DFPT Γ-point phonons, permittivity and Born charges with their ground state (14 atoms, 6×6×6 k-mesh, further k-points of its own for the field's response): 47 s on 16 vCPUs (AMD EPYC).", "pydefect, finite-size charge corrections, 10 runs: 2 to 3 s each on 4 vCPUs, summing to 23 s.", "Our DFT code, r²SCAN single point, 4 runs (84 atoms, 1 k-point): from 36 s (charged cell) to 3.0 min (spin-polarised) on 4 vCPUs (Intel Xeon), summing to 4.8 min.", "Its runs, timed or not, include those on the perfect crystal, and any on an element, but not those behind its hull of competing phases."]}}